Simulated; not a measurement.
{"step": "NiI* → Ni* + I*", "face": "NiAl(100)", "about": "Part of a network of reactions for the thermal atomic layer deposition of NiAl on itself. The slab was cut from the crystal at rev-vdW-DF2's lattice (a = 2.881 Å), and is 8.6 Å thick, with its lowest 57% of atoms held and Al outermost. In rev-vdW-DF2 its surface energy is 26% above that of the lowest face that was tried, (110), at chemical potentials midway between those of the film's equilibria with its two neighbouring solids. In rev-vdW-DF2's tests of this slab with Cl, CO and an adatom, a finer k-mesh than the energies' moved an energy of adsorption by up to 0.02 eV (1.4%), a wider cell (where the site was the same) by 0.007 eV (0.4%), and more held layers by 0.03 eV (1.9%), where the percentages are of those energies' mean size.", "method": "Plane-wave PAW DFT in our DFT code. rev-vdW-DF2 made the structures and vibrations, from starts that learned potentials proposed, and r²SCAN+rVV10, optB88-vdW and RPBE are single points on those structures. optB88-vdW is close kin to rev-vdW-DF2, so their agreement shows little, and RPBE has no dispersion, so it binds large fragments too weakly. A star marks what is adsorbed. Each fragment is alone in its cell on a clean face, where a film that grows is crowded and rough. Energies are electronic, with no zero-point energy unless they say so. The slab is Al48Ni36, with its lowest 48 atoms held, in a cell of 1.00 nm² by 25 Å, with a dipole correction. Its k-mesh is 2×2 shifted for structures and 3×3 shifted for energies, which are extrapolated from a Gaussian smearing of 0.2 eV. Each energy had a search for lower electronic states. rev-vdW-DF2's also tested for a magnet, and the other methods have spin only where it found one. Wavenumbers are with the slab held still, so by the reduced mass the stretch of a bond to one of its atoms is too low, by up to about half where that atom is much the lighter. Reactants and products are each at their lowest found, and apart, from runs that aren't among those timed here. Atoms count as bonded within 1.22 times the sum of their covalent radii plus 0.1 Å, and hollows of different stacking aren't told apart.", "search": "The learned potential PET-MAD began 18 scans and 40 guesses with the bonds half made, and refined the lowest, which it also tried at 24 other places. Another learned potential climbed from 32 copies of the lowest tops. DFT tried 1 of the lowest paths, and a lower one may exist. Moves between sites and conformers are taken to be faster than the step. One calculator jumped between all these structures, which is the likely cause of any warning on its trajectory's energy.", "known_errors": ["Against 15 barriers of small molecules on Ru, Rh, Ir and NiAl, derived from measurements (three are those of functionals that match molecular beams, one of them RPBE), the mean absolute error was 0.41 eV (46% of the mean size) in rev-vdW-DF2, 0.50 (55%) in r²SCAN+rVV10, 0.35 (39%) in optB88-vdW and 0.16 (18%) in RPBE. On average rev-vdW-DF2 put the 7 from the gas 0.56 eV (77%) too low, the 5 splittings on the surface 0.29 eV (31%) too low and the 3 recombinations 0.28 eV (22%) too high. In rev-vdW-DF2, 29 differences between them of over 0.2 eV (0.87 on average) were 58% off, and 86% had the right sign. So rev-vdW-DF2 missed our pass mark (0.2 eV and 25%, with differences under 50% off and 85% right in sign). RPBE met it. Trends between faces are barely tested. No measured case had a halogen, a precursor or a large ligand, or was on Mo or a silicide.", "In all 26 whole reactions that were checked against tabulated enthalpies (of metal halides, carbonyls and RuO₄), all four methods put the way from the gaseous precursor to the film too far uphill, by a mean 1.6 to 1.9 eV a molecule (47% to 57% of the mean size). Their spread doesn't show this error, and how it's shared among the steps is unknown.", "A random 162 steps were searched again on PET-MAD alone, about three times as hard and from another seed. In rev-vdW-DF2 its top was over 0.1 eV lower (about 14% of a typical barrier) in 24, and that much higher in 11. Only 10 of the lower ones were converged saddles that lead to the products, and those were at most 0.5 eV lower.", "As a test of the program alone, VASP made r²SCAN+rVV10 single points on the same structures for 1099 steps of smaller fragments without spin. Its barriers differed from our DFT code's by a mean 0.004 eV (0.6% of their mean size), and by at most 0.03."], "outcome": "The top is a saddle that was converged on DFT's forces, with a negative curvature along its mode. DFT relaxations from its two sides gave the structures before and after it. Those could stop at 0.05 eV/Å, so either may be a shelf and no true minimum.", "top_above_the_reactants_eV": {"rev-vdW-DF2": 0.29, "r²SCAN+rVV10": 0.39, "optB88-vdW": 0.26, "RPBE": 0.28, "range": "0.13 eV, 43% of their mean size (0.13 eV without RPBE)"}, "reaction_energy_eV": {"rev-vdW-DF2": 0.11, "r²SCAN+rVV10": 0.2, "optB88-vdW": 0.09, "RPBE": 0.09, "range": "0.11 eV, 90% of their mean size (0.11 eV without RPBE)", "signs": "agree"}, "rates": {"about": "By transition-state theory, at kT/h over the highest in free energy of the top and the two sides, with no tunnelling, diffusion or count of equivalent paths. Where two fragments meet, a constant is per site, and is to be multiplied by both coverages. The adsorbate's atoms vibrate harmonically on a rigid slab, with imaginary modes and those under 50 cm⁻¹ raised to that, which understates the entropy of what is loosely bound.", "°C": [200, 300, 400], "forward": {"rev-vdW-DF2_zero_point_change_to_the_top_eV": -0.01, "rev-vdW-DF2_prefactor_over_the_top_at_300_°C_per_s": "1.7e+12", "log10_rate_constant_per_s": {"rev-vdW-DF2": [9.2, 9.7, 10.1], "r²SCAN+rVV10": [8.2, 8.9, 9.4], "optB88-vdW": [9.5, 10.0, 10.3], "RPBE": [9.3, 9.8, 10.2], "range": [1.3, 1.1, 0.9], "range_without_RPBE": [1.3, 1.1, 0.9]}}, "backward": {"rev-vdW-DF2_zero_point_change_to_the_top_eV": 0.0, "rev-vdW-DF2_prefactor_over_the_top_at_300_°C_per_s": "1.4e+12", "log10_rate_constant_per_s": {"rev-vdW-DF2": [10.3, 10.6, 10.8], "r²SCAN+rVV10": [10.2, 10.5, 10.8], "optB88-vdW": [10.3, 10.7, 10.9], "RPBE": [10.1, 10.5, 10.7], "range": [0.2, 0.2, 0.2], "range_without_RPBE": [0.1, 0.2, 0.1]}}}, "in_rev-vdW-DF2": {"apart": {"NiI*": "Ni to 4 Al and 1 Ni; I to 1 Al", "Ni*": "Ni to 4 Al", "I*": "I to 2 Al"}, "along_the_path": {"before": {"eV_against_the_top_on_the_structures_mesh": -0.31, "parting_Ni1–I2_Å": 2.51, "bonded": "Ni to 4 Al and 1 Ni; I to 1 Al"}, "top": {"eV_against_the_top_on_the_structures_mesh": 0.0, "parting_Ni1–I2_Å": 4.0, "bonded": "Ni to 4 Al; I to 1 Al"}, "after": {"eV_against_the_top_on_the_structures_mesh": -0.17, "parting_Ni1–I2_Å": 4.53, "bonded": "Ni to 4 Al; I to 2 Al"}}, "at_the_top": {"bonds_to_the_slab_Å": {"Ni1–Al(s)": [2.36, 2.36, 2.37, 2.37], "I2–Al(s)": [2.64]}, "bader_charge_e": -2.35, "bader_charges_e": {"Ni1": -1.66, "I2": -0.69}, "work_function_eV": {"clean": 4.22, "with_it": 4.53}, "largest_move_of_a_slab_atom_Å": 0.15, "wavenumbers_cm-1": "13i 26 115 161 163 165", "structure_Å": "Ni1 0.00 0.00 1.29; I2 3.73 -0.73 2.55; Al(s) -1.98 -0.39 0.07; Al(s) 0.41 -1.97 0.06; Al(s) -0.41 1.99 0.10; Al(s) 1.97 0.40 0.03; Al(s) 4.40 -1.18 0.04"}}, "run_times": ["a search for a fragment's poses with the learned potential PET-MAD (86 atoms): 98 s on 16 vCPUs (AMD EPYC).", "a search for a step's saddles with the learned potential PET-MAD (86 atoms): 380 s on 16 vCPUs (AMD EPYC).", "rev-vdW-DF2 search for a saddle and its ends in our DFT code, with the learned potential PET-MAD choosing the steps (86 atoms): 322 s on 16 vCPUs (AMD EPYC).", "rev-vdW-DF2 relaxation of a slab in our DFT code (84 atoms): 53 s on 16 vCPUs (Intel Xeon).", "rev-vdW-DF2 single point on a slab in our DFT code, with a search for lower electronic states, 3 runs (84 to 86 atoms): 25 to 516 s each on 16 vCPUs (AMD EPYC, Intel Xeon).", "r²SCAN+rVV10 single point on a slab in our DFT code, with a search for lower electronic states, 2 runs (84 to 86 atoms): 161 to 214 s each on 16 vCPUs (Intel Xeon).", "optB88-vdW single point on a slab in our DFT code, with a search for lower electronic states, 2 runs (84 to 86 atoms): 37 to 90 s each on 16 vCPUs (AMD EPYC, Intel Xeon).", "RPBE single point on a slab in our DFT code, with a search for lower electronic states, 2 runs (84 to 86 atoms): 32 to 58 s each on 16 vCPUs (Intel Xeon).", "searches for saddles and their ends with a learned potential, and not DFT (86 atoms): 5 s on one shared H100.", "rev-vdW-DF2 force constants of an adsorbate by finite differences in our DFT code (86 atoms): 113 s on 16 vCPUs (AMD EPYC)."]}